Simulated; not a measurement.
{"formula": "Y2Co2Zn", "space_group": "Immm", "property": "Bader charges", "method": {"name": "r²SCAN, with Bader's analysis of the density", "program": "our DFT code", "known_error": "In our tests on over 100 crystals, our DFT code's and VASP's mean charges of an element differed by 0.01 e in the median, and by about 0.3 e at most, in perchlorates, where our DFT code's match a calculation with all the electrons."}, "notes": ["A Bader charge is not an oxidation state: in a salt it's usually smaller, and in an alloy it also counts how the atoms share the space.", "Our own script averages the atoms' charges, and gives any maximum of the density on a bond between two like atoms of a non-metal or metalloid to those atoms.", "Electrons between the atoms, as in an electride, count as an atom's unless the density has a maximum there.", "The remaining notes are on the crystal's structure and ground state.", "r²SCAN puts the magnetic metals Cr, Fe and Co too low in energy beside many of their compounds, so one that has been made can seem unstable, most of all where that element is among its competing phases.", "r²SCAN can give a metal moments that are too large, or that the real one lacks, and can choose the wrong order."], "values": {"mean_charges_e": {"Y": 1.49, "Co": -1.12, "Zn": -0.74}, "mean_basin_volumes_Å3": {"Y": 16.6, "Co": 20.1, "Zn": 19.6}}, "structure": {"cell": {"a": 4.35, "b": 4.923, "c": 8.695}, "sites": [["Y", "4i", 0, 0, 0.3062], ["Co", "4g", 0, 0.2591, 0], ["Zn", "2b", 0, 0.5, 0.5]], "relaxed_in": "r²SCAN", "starting_structure": "a calculated one, made by putting other elements into a structure from the Materials Project or the Crystallography Open Database and relaxing it with the learned potential PET-OMat"}, "ground_state": {"method": "r²SCAN", "program": "our DFT code", "energy_above_hull_meV_per_atom": 55, "magnetic_order": "ferromagnetic"}, "run_times": {"this_property": ["Our DFT code, r²SCAN single point with Bader charges (5 atoms, 960 k-points, spin-polarised): 78 s on 4 vCPUs (Intel Xeon)."]}}